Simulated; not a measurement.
{"case": "B in place of Ga or In at the interface of In₀.₅Ga₀.₅As on InP(001)", "method": "The results below are calculated by density functional theory, and not measured. Each follows the name of its functional. The learned potential PET-MAD relaxed 101 starting structures. From its lowest, r²SCAN in our DFT code (PAW, 500 eV, Gaussian smearing of 0.1 eV) relaxed 9 to 0.02 eV/Å on a shifted 3×3 k-mesh, and gave the listed sites' values on 5×5. The cell keeps the clean superlattice's size. HSE06, also in our DFT code, ran on the whole cell at r²SCAN's structures. Its value is its difference from r²SCAN on 2×2, added to r²SCAN's. Taking that on 2×2 with another shift instead moves the energies and shifts that are given by up to 0.01 eV. Band edges are the bulk crystal's in the same functional, placed in the cell by the potential at its atoms. For the lower density, only each region's lowest site, and any undistorted rival of a distorted one, were relaxed again by r²SCAN in a wider cell, with spin where they had it and values on 3×3. The meshes leave a change of under about 0.03 eV between the densities unresolved. A site has spin only where a moment is given. Nothing has spin–orbit coupling.", "check_against_measurements": "Eight partition energies, of B, P and As between Si or Ge and SiGe and of Be and Zn at junctions on GaAs and InP, were compared with values worked out from measured concentrations, after scaling to the measured alloy where that differed. r²SCAN had the preferred side right in all eight and missed them by 0.05 eV (root mean square), and HSE06 by 0.07 eV, against 0.12 eV for guessing no preference. Arsenic was tested only against Ge, and the values on Si are means over two ordered alloys, of which that with 25% Ge gave P no preference. No measurement tested the segregation energies to the interface itself, the shifts, the offsets, any interstitial, any other dopant or host, or any other sort of junction.", "numerical_checks": "In 13 cases at such junctions, r²SCAN single points in VASP came within 0.02 eV of our DFT code's for one segregation energy each and any shift, and a finer k-mesh moved those by up to 0.02 eV. A longer search found no lower site for that energy. In eight more, with Li, Na, Cu, Br, Tl, Pb, Sc and Cd, r²SCAN in VASP came within 0.03 eV.", "limits": "This is one ordered interface at 0 K, with one dopant atom in each cell. It has no steps, dislocations, vacancies, clusters or second phases, which can dominate a real sample, and nothing tests whether so much of the dopant would dissolve.", "interface": "Calculated figures here are r²SCAN's, unless another method is named. The cell is a coherent (001) superlattice of 28 Å of InP and 31 Å of In₀.₅Ga₀.₅As, in the zinc-blende structure, at r²SCAN's lattice constant of InP (a = 5.907 Å). The In₀.₅Ga₀.₅As is stretched by 0.3% in the plane. The In₀.₅Ga₀.₅As is an ordered stand-in for the random alloy, in which every As has two In and two Ga neighbours. Its cations have the CuAu order, along an axis in the interface's plane. At both interfaces the InP ends in In, which bonds to As. The atoms and the period were relaxed in r²SCAN from the ideal lattice's sites. No intermixed or stepped interface was tried, and there are no dislocations.", "definitions": "The segregation energy is that of the cell with B on the lowest site found at the interface, less that with it on the lowest found in one side's interior, both in place of Ga or In. It is negative where the dopant prefers the interface, which reaches from about 4.0 Å under the boundary to 3.0 Å over it. The boundary is the height at which InP, below, meets In₀.₅Ga₀.₅As. The energies in sites count from that lowest site at the interface. Every cell is neutral and has one dopant, so in an interior too the dopants form a sheet. Its carriers can pass to the other side, 1 to 2 nm away, so that reference isn't a bulk crystal's at a set Fermi level. The shift is the rise that the dopant gives to the bands of In₀.₅Ga₀.₅As against those of InP, from the electrostatic potential at each side's deep atoms, followed along its slope to the boundary. Only one of the cell's two interfaces is doped. An offset is the edge of In₀.₅Ga₀.₅As less that of InP. Sites that replace different atoms are compared at the chemical potentials that the crystals InP, InAs and GaAs set. It wasn't tried in place of P or As or as an interstitial, where it may lie lower.", "dopant_density_in_1e14_per_cm2": 1.43, "segregation_energy_eV": {"from the interior of InP": {"r2SCAN": -0.11, "HSE06": -0.11}, "from the interior of In₀.₅Ga₀.₅As": {"r2SCAN": -0.17, "HSE06": -0.13}}, "band_offset_shift_eV": {"r2SCAN": 0.0, "HSE06": 0.0}, "lowest_site_at_the_interface": {"relaxed_in": "r2SCAN", "place": "the third atomic layer of InP", "sort": "in place of In", "height_over_the_boundary_A": -3.7, "neighbours": "4 P at 2.09 to 2.10 Å", "replaces_atom": 65}, "partition_energy_eV": {"inside In₀.₅Ga₀.₅As less inside InP": {"r2SCAN": 0.06, "HSE06": 0.02}}, "band_offsets_eV": {"r2SCAN": {"clean": {"valence": 0.36, "conduction": -0.4}, "doped": {"valence": 0.36, "conduction": -0.4}}, "HSE06": {"clean": {"valence": 0.4, "conduction": -0.36}, "doped": {"valence": 0.4, "conduction": -0.36}}}, "at_a_lower_density_in_r2SCAN": {"dopant_density_in_1e14_per_cm2": 0.72, "segregation_energy_eV": {"from the interior of InP": -0.1, "from the interior of In₀.₅Ga₀.₅As": -0.29}, "band_offset_shift_eV": 0.0, "neighbours_at_the_interface": "4 P at 2.08 to 2.09 Å"}, "sites": [{"relaxed_in": "r2SCAN", "place": "the interior of InP", "sort": "in place of In", "height_over_the_boundary_A": -15.6, "neighbours": "4 P at 2.10 Å", "replaces_atom": 33, "counts_as_the_interface": false, "energy_eV": {"r2SCAN": 0.11, "HSE06": 0.11}}, {"relaxed_in": "r2SCAN", "place": "the seventh atomic layer of InP", "sort": "in place of In", "height_over_the_boundary_A": -9.6, "neighbours": "4 P at 2.10 to 2.11 Å", "replaces_atom": 49, "counts_as_the_interface": false, "energy_eV": {"r2SCAN": 0.1}}, {"relaxed_in": "r2SCAN", "place": "the third atomic layer of InP", "sort": "in place of In", "height_over_the_boundary_A": -3.7, "neighbours": "4 P at 2.09 to 2.10 Å", "replaces_atom": 65, "counts_as_the_interface": true, "energy_eV": {"r2SCAN": 0.0, "HSE06": 0.0}, "band_offset_shift_eV": {"r2SCAN": 0.0, "HSE06": 0.0}}, {"relaxed_in": "r2SCAN", "place": "the first atomic layer of InP", "sort": "in place of In", "height_over_the_boundary_A": -0.8, "neighbours": "2 P at 2.09 Å and 2 As at 2.21 to 2.22 Å", "replaces_atom": 75, "counts_as_the_interface": true, "energy_eV": {"r2SCAN": 0.21}, "band_offset_shift_eV": {"r2SCAN": -0.02}}, {"relaxed_in": "r2SCAN", "place": "the first atomic layer of InP", "sort": "in place of In", "height_over_the_boundary_A": -0.8, "neighbours": "2 P at 2.09 Å and 2 As at 2.20 Å", "replaces_atom": 73, "counts_as_the_interface": true, "energy_eV": {"r2SCAN": 0.02, "HSE06": 0.0}, "band_offset_shift_eV": {"r2SCAN": -0.02, "HSE06": -0.02}}, {"relaxed_in": "r2SCAN", "place": "the second atomic layer of In₀.₅Ga₀.₅As", "sort": "in place of Ga", "height_over_the_boundary_A": 2.3, "neighbours": "4 As at 2.18 to 2.19 Å", "replaces_atom": 83, "counts_as_the_interface": true, "energy_eV": {"r2SCAN": 0.09}, "band_offset_shift_eV": {"r2SCAN": 0.0}}, {"relaxed_in": "r2SCAN", "place": "the interior of In₀.₅Ga₀.₅As", "sort": "in place of In", "height_over_the_boundary_A": 14.0, "neighbours": "4 As at 2.20 Å", "replaces_atom": 113, "counts_as_the_interface": false, "energy_eV": {"r2SCAN": 0.19}}, {"relaxed_in": "r2SCAN", "place": "the interior of In₀.₅Ga₀.₅As", "sort": "in place of Ga", "height_over_the_boundary_A": 14.0, "neighbours": "4 As at 2.19 Å", "replaces_atom": 115, "counts_as_the_interface": false, "energy_eV": {"r2SCAN": 0.17, "HSE06": 0.13}}], "change_in_an_electrons_potential_energy": {"about": "In r²SCAN, with the dopant on that lowest site: the median over the other atoms in slices of 4 Å, against the deep atoms of InP.", "height_over_the_boundary_A": [-26, -22, -19, -14, -10, -6, -2, 2, 6, 10, 14, 18, 22, 26, 29], "eV": [0.0, 0.0, 0.0, 0.0, 0.02, 0.0, -0.01, 0.02, 0.0, 0.0, 0.0, 0.0, 0.0, 0.0, 0.01]}, "structures": {"about": "Cartesian positions in Å, both relaxed in r²SCAN. The doped one has the lowest site at the interface, and began from PET-MAD's relaxed structure. Atoms count from 1.", "cell": [[8.3534, 0.0, 0.0], [0.0, 8.3534, 0.0], [0.0, 0.0, 59.037]], "boundary_z": 28.12, "clean": ["In 0.000 0.000 0.768", "In 4.177 4.177 0.768", "In 4.176 0.000 0.716", "In 0.000 4.177 0.716", "P 2.101 0.021 2.221", "P 6.277 4.197 2.221", "P 6.252 -0.022 2.221", "P 2.076 4.154 2.221", "In 2.088 2.088 3.721", "In 6.265 6.264 3.720", "In 2.088 6.264 3.679", "In 6.265 2.088 3.679", "P 4.186 2.090 5.176", "P 0.010 6.267 5.176", "P 4.166 6.262 5.176", "P -0.011 2.085 5.176", "In 0.000 -0.001 6.656", "In 4.176 4.176 6.656", "In 4.176 -0.001 6.651", "In 0.000 4.176 6.650", "P 2.089 0.001 8.130", "P 6.266 4.178 8.130", "P 6.264 -0.003 8.130", "P 2.087 4.174 8.130", "In 2.088 2.087 9.609", "In 6.265 6.264 9.609", "In 2.088 6.264 9.604", "In 6.264 2.088 9.604", "P 4.177 2.088 11.083", "P 0.001 6.264 11.083", "P 4.175 6.264 11.083", "P -0.002 2.087 11.083", "In -0.001 -0.001 12.560", "In 4.176 4.176 12.560", "In 4.176 -0.001 12.560", "In 0.000 4.176 12.560", "P 2.088 -0.001 14.037", "P 6.264 4.176 14.037", "P 6.265 -0.001 14.037", "P 2.088 4.176 14.037", "In 2.088 2.088 15.514", "In 6.264 6.264 15.514", "In 2.088 6.264 15.514", "In 6.264 2.088 15.514", "P 4.176 2.087 16.990", "P -0.001 6.263 16.990", "P 4.176 6.265 16.990", "P 0.000 2.089 16.990", "In -0.001 -0.001 18.465", "In 4.176 4.176 18.465", "In 4.176 -0.001 18.469", "In -0.001 4.176 18.469", "P 2.085 -0.002 19.944", "P 6.262 4.175 19.944", "P 6.267 0.001 19.944", "P 2.090 4.178 19.944", "In 2.087 2.088 21.418", "In 6.264 6.265 21.418", "In 2.088 6.265 21.423", "In 6.264 2.088 21.423", "P 4.173 2.078 22.897", "P -0.004 6.255 22.897", "P 4.178 6.275 22.898", "P 0.002 2.098 22.898", "In -0.001 0.000 24.353", "In 4.175 4.177 24.353", "In 4.176 0.000 24.395", "In -0.001 4.177 24.395", "P 2.066 -0.012 25.853", "P 6.242 4.165 25.853", "P 6.285 0.013 25.853", "P 2.109 4.189 25.853", "In 2.088 2.089 27.306", "In 6.264 6.266 27.306", "In 2.088 6.266 27.358", "In 6.265 2.089 27.358", "As 4.150 1.977 28.914", "As -0.026 6.154 28.914", "As 4.202 6.379 28.914", "As 0.026 2.202 28.914", "In -0.002 0.001 30.340", "In 4.175 4.178 30.341", "Ga 4.175 0.001 30.397", "Ga -0.001 4.178 30.397", "As 2.157 -0.106 31.833", "As 6.334 4.071 31.833", "As 6.193 0.108 31.834", "As 2.017 4.284 31.834", "In 2.087 2.089 33.274", "In 6.263 6.266 33.274", "Ga 2.087 6.266 33.320", "Ga 6.264 2.090 33.320", "As 4.248 2.003 34.763", "As 0.071 6.180 34.763", "As 4.103 6.353 34.763", "As -0.073 2.176 34.763", "In -0.001 0.001 36.225", "In 4.175 4.178 36.225", "Ga 4.176 0.001 36.231", "Ga -0.001 4.178 36.231", "As 2.169 -0.085 37.693", "As 6.346 4.092 37.693", "As 6.182 0.087 37.693", "As 2.005 4.264 37.694", "In 2.087 2.089 39.156", "In 6.264 6.266 39.156", "Ga 2.087 6.266 39.161", "Ga 6.264 2.089 39.162", "As 4.258 2.006 40.624", "As 0.081 6.183 40.624", "As 4.094 6.350 40.624", "As -0.083 2.173 40.624", "In -0.001 0.001 42.090", "In 4.176 4.178 42.090", "Ga 4.175 0.001 42.090", "Ga -0.001 4.178 42.090", "As 2.171 -0.082 43.555", "As 6.347 4.094 43.555", "As 6.181 0.084 43.555", "As 2.004 4.261 43.555", "In 2.088 2.089 45.021", "In 6.264 6.266 45.021", "Ga 2.088 6.266 45.021", "Ga 6.265 2.089 45.021", "As 4.260 2.006 46.486", "As 0.083 6.183 46.486", "As 4.093 6.348 46.487", "As -0.084 2.171 46.487", "In -0.001 0.000 47.954", "In 4.176 4.177 47.954", "Ga 4.176 0.000 47.950", "Ga -0.001 4.177 47.950", "As 2.174 -0.081 49.417", "As 6.350 4.095 49.417", "As 6.178 0.083 49.417", "As 2.002 4.259 49.417", "In 2.088 2.089 50.886", "In 6.265 6.266 50.885", "Ga 2.088 6.265 50.879", "Ga 6.265 2.089 50.880", "As 4.263 2.015 52.348", "As 0.086 6.192 52.348", "As 4.090 6.338 52.348", "As -0.087 2.161 52.348", "In 0.000 0.000 53.837", "In 4.177 4.176 53.837", "Ga 4.176 0.000 53.791", "Ga 0.000 4.176 53.791", "As 2.195 -0.071 55.278", "As 6.372 4.106 55.278", "As 6.158 0.070 55.277", "As 1.981 4.247 55.277", "In 2.088 2.088 56.770", "In 6.265 6.265 56.770", "Ga 2.088 6.264 56.714", "Ga 6.265 2.088 56.714", "As 4.289 2.114 58.197", "As 0.112 6.291 58.197", "As 4.064 6.239 58.197", "As -0.112 2.062 58.197"], "doped": ["In -0.002 0.003 0.807", "In 4.175 4.180 0.805", "In 4.175 0.003 0.755", "In -0.002 4.180 0.755", "P 2.099 0.025 2.269", "P 6.275 4.202 2.268", "P 6.251 -0.017 2.270", "P 2.075 4.160 2.268", "In 2.087 2.094 3.777", "In 6.262 6.268 3.777", "In 2.087 6.268 3.737", "In 6.262 2.094 3.737", "P 4.184 2.097 5.244", "P 0.008 6.271 5.241", "P 4.165 6.266 5.244", "P -0.012 2.092 5.241", "In -0.002 0.005 6.726", "In 4.175 4.181 6.736", "In 4.175 0.005 6.725", "In -0.002 4.181 6.727", "P 2.086 0.007 8.210", "P 6.266 4.183 8.219", "P 6.263 0.002 8.210", "P 2.083 4.179 8.219", "In 2.083 2.088 9.702", "In 6.266 6.273 9.702", "In 2.083 6.274 9.698", "In 6.266 2.088 9.698", "P 4.175 2.086 11.179", "P -0.001 6.277 11.192", "P 4.174 6.275 11.179", "P -0.003 2.083 11.192", "In -0.002 0.003 12.697", "In 4.175 4.180 12.651", "In 4.175 0.004 12.674", "In -0.002 4.180 12.663", "P 2.098 0.002 14.176", "P 6.257 4.179 14.138", "P 6.252 0.002 14.176", "P 2.092 4.179 14.138", "In 2.102 2.110 15.643", "In 6.249 6.248 15.642", "In 2.101 6.248 15.643", "In 6.249 2.110 15.643", "P 4.175 2.133 17.157", "P -0.002 6.244 17.099", "P 4.176 6.219 17.156", "P -0.001 2.110 17.100", "In 0.001 0.000 18.536", "In 4.177 4.176 18.741", "In 4.176 -0.002 18.563", "In 0.000 4.177 18.611", "P 2.077 -0.002 20.012", "P 6.334 4.175 20.186", "P 6.277 0.000 20.011", "P 2.020 4.177 20.185", "In 2.008 2.005 21.581", "In 6.345 6.350 21.582", "In 2.008 6.348 21.587", "In 6.343 2.004 21.585", "P 4.174 2.071 22.924", "P -0.003 6.599 23.200", "P 4.179 6.278 22.925", "P 0.002 1.748 23.198", "B 0.003 -0.003 24.362", "In 4.181 4.175 24.342", "In 4.177 -0.002 24.380", "In 0.002 4.172 24.397", "P 1.726 -0.012 25.545", "P 6.248 4.160 25.810", "P 6.629 0.006 25.544", "P 2.110 4.186 25.807", "In 2.004 2.011 27.129", "In 6.352 6.338 27.127", "In 1.994 6.339 27.179", "In 6.360 2.004 27.180", "As 4.159 1.906 28.655", "As -0.031 6.153 28.831", "As 4.197 6.440 28.653", "As 0.033 2.188 28.832", "In 0.004 -0.007 30.252", "In 4.177 4.174 30.045", "Ga 4.179 -0.004 30.226", "Ga -0.001 4.170 30.294", "As 2.185 -0.110 31.702", "As 6.287 4.066 31.656", "As 6.176 0.101 31.701", "As 2.066 4.279 31.655", "In 2.108 2.097 33.129", "In 6.250 6.249 33.130", "Ga 2.114 6.251 33.175", "Ga 6.244 2.094 33.175", "As 4.249 2.003 34.648", "As 0.077 6.165 34.607", "As 4.109 6.344 34.648", "As -0.073 2.181 34.607", "In 0.003 -0.003 36.074", "In 4.179 4.173 36.120", "Ga 4.180 -0.003 36.117", "Ga 0.003 4.173 36.101", "As 2.163 -0.088 37.574", "As 6.356 4.089 37.583", "As 6.196 0.084 37.574", "As 2.003 4.260 37.583", "In 2.086 2.083 39.052", "In 6.272 6.266 39.051", "Ga 2.086 6.265 39.057", "Ga 6.273 2.084 39.057", "As 4.261 2.002 40.525", "As 0.084 6.182 40.534", "As 4.098 6.348 40.525", "As -0.079 2.169 40.535", "In 0.001 -0.001 42.010", "In 4.178 4.175 42.000", "Ga 4.178 -0.001 42.004", "Ga 0.002 4.176 42.008", "As 2.174 -0.084 43.482", "As 6.348 4.094 43.480", "As 6.182 0.083 43.482", "As 2.009 4.259 43.480", "In 2.090 2.088 44.957", "In 6.264 6.264 44.957", "Ga 2.089 6.264 44.957", "Ga 6.265 2.089 44.957", "As 4.260 2.007 46.434", "As 0.083 6.183 46.432", "As 4.094 6.346 46.434", "As -0.082 2.170 46.432", "In -0.001 0.000 47.910", "In 4.176 4.176 47.912", "Ga 4.176 0.000 47.906", "Ga 0.000 4.177 47.906", "As 2.172 -0.081 49.384", "As 6.350 4.095 49.384", "As 6.179 0.081 49.384", "As 2.002 4.258 49.384", "In 2.087 2.088 50.863", "In 6.264 6.265 50.863", "Ga 2.087 6.265 50.857", "Ga 6.264 2.088 50.857", "As 4.261 2.016 52.336", "As 0.084 6.193 52.336", "As 4.089 6.337 52.335", "As -0.087 2.161 52.336", "In -0.002 0.000 53.834", "In 4.175 4.176 53.834", "Ga 4.175 -0.001 53.789", "Ga -0.002 4.177 53.790", "As 2.192 -0.069 55.285", "As 6.369 4.108 55.286", "As 6.157 0.071 55.285", "As 1.981 4.248 55.286", "In 2.087 2.089 56.788", "In 6.263 6.267 56.788", "Ga 2.086 6.266 56.733", "Ga 6.264 2.089 56.732", "As 4.287 2.116 58.225", "As 0.109 6.294 58.225", "As 4.063 6.243 58.225", "As -0.113 2.065 58.225"]}, "run_times": ["r²SCAN relaxation in our DFT code, 10 runs (160 atoms): 236 to 501 s each on 16 vCPUs (AMD EPYC).", "search of the dopant's sites with the learned potential PET-MAD (160 atoms): 199 s on 16 vCPUs (AMD EPYC).", "r²SCAN single point in our DFT code, 12 runs (2 to 160 atoms): 6 to 134 s each on 16 vCPUs (AMD EPYC).", "r²SCAN single point in our DFT code (160 atoms): 362 s on 60 vCPUs (Intel Xeon).", "r²SCAN single point in our DFT code, 12 runs (160 to 320 atoms): 263 to 490 s each on 32 vCPUs (AMD EPYC).", "HSE06 single point in our DFT code, 10 runs (160 atoms): 150 to 208 s each on 32 vCPUs (AMD EPYC).", "HSE06 single point in our DFT code, 2 runs (2 atoms): 9 to 14 s each on 16 vCPUs (AMD EPYC).", "r²SCAN relaxation in our DFT code, 4 runs (320 atoms): 201 to 476 s each on 32 vCPUs (AMD EPYC).", "r²SCAN band edges of a bulk crystal in our DFT code, 4 runs (2 to 8 atoms): 5 to 19 s each on 16 vCPUs (AMD EPYC).", "HSE06 band edges of a bulk crystal in our DFT code, 2 runs (2 to 8 atoms): 9 to 37 s each on 16 vCPUs (AMD EPYC)."]}